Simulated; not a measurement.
{"step": "SiH3CH3* → SiH2CH3* + H*", "covered_by": "F*, 8 in the cell, or 5.1 a nm²", "face": "PtSi(011)", "about": "Part of a network of reactions for the thermal atomic layer deposition of PtSi on itself. The slab was cut from the crystal at rev-vdW-DF2's lattice (a = 5.657, b = 3.626, c = 5.967 Å), and is 8.2 Å thick, with its lowest 50% of atoms held and Si outermost. In rev-vdW-DF2 it had the lowest surface energy of 37 endings of 9 low-index faces that aren't polar, each in its smallest cell, at chemical potentials midway between those of the film's equilibria with its two neighbouring solids. In rev-vdW-DF2's tests of this slab with Cl, CO and an adatom, a finer k-mesh than the energies' moved an energy of adsorption by up to 0.02 eV (1.4%), and more held layers by 0.11 eV (9.7%), where the percentages are of those energies' mean size.", "method": "Plane-wave PAW DFT in our DFT code. rev-vdW-DF2 made the structures and vibrations, from starts that learned potentials proposed, and r²SCAN+rVV10, optB88-vdW and RPBE are single points on those structures. optB88-vdW is close kin to rev-vdW-DF2, so their agreement shows little. RPBE has no dispersion, so it binds large fragments too weakly, to the slab and to each other. A star marks what is adsorbed. Energies are electronic, with no zero-point energy unless they say so. PET-MAD ran with D3 dispersion. The slab is Pt48Si48, with its lowest 48 atoms held, in a cell of 1.58 nm² by 27.5 Å, with a dipole correction. Its k-mesh is 2×2 shifted for structures and 2×2 shifted for energies, which are extrapolated from a Gaussian smearing of 0.2 eV. Each energy had a search for lower electronic states. rev-vdW-DF2's also tested for a magnet, and the other methods have spin only where it found one. In a bond or a structure the slab's atoms are marked (s) and the layer's (l), and z is from the slab's highest atom under the layer alone. Atoms count as bonded within 1.22 times the sum of their covalent radii plus 0.1 Å, and hollows of different stacking aren't told apart. Wavenumbers are with the slab held still, so by the reduced mass the stretch of a bond to one of its atoms is too low, by up to about half where that atom is much the lighter. The layer is held still too, so the stretch of a heavy atom's bond to one of its light atoms can be several times too low. The layer's copies are spectators, and whatever the equation names is added to them. Every structure has that same count, which stay whole on the slab but are arranged anew, and its energy is taken against the layer alone, as its own search arranged it, which needn't be the lowest way. What is added can squeeze the spectators into the rest of a small cell, which can cost more than on a wide face at this coverage. Only a metal atom that is added, bare or in a complex, may bond to spectators, and not if one of its ligands is their like. Any other bond to one counts as another species, and so as another step. Whether such a layer would form, or last at a process's temperature, isn't tested here. Each reactant and product is at its lowest found, in a cell of its own with the whole layer. But SiH3CH3* was sought by landing the free molecule, so a lower form may lie behind a barrier. A path may pass through such a form, and the values still count from the given one.", "the_layer_alone_in_rev-vdW-DF2": {"copies_by_their_bonds": {"F to 1 Si": 8}}, "search": "The learned potential PET-MAD began 18 scans and 40 guesses with the bonds half made, tried tops in 96 further arrangements of the spectators, and refined the lowest. DFT tried 1 of its lowest paths, and a lower one may exist. Moves between sites, of the spectators too, are taken to be faster than the step.", "known_errors": ["Against 15 barriers of small molecules on Ru, Rh, Ir and NiAl, derived from measurements (three are those of functionals that match molecular beams, one of them RPBE), the mean absolute error was 0.41 eV (46% of the mean size) in rev-vdW-DF2, 0.50 (55%) in r²SCAN+rVV10, 0.35 (39%) in optB88-vdW and 0.16 (18%) in RPBE. On average rev-vdW-DF2 put the 7 from the gas 0.56 eV (77%) too low, the 5 splittings on the surface 0.29 eV (31%) too low and the 3 recombinations 0.28 eV (22%) too high. In rev-vdW-DF2, 29 differences between them of over 0.2 eV (0.87 on average) were 58% off, and 86% had the right sign. So rev-vdW-DF2 missed our pass mark (0.2 eV and 25%, with differences under 50% off and 85% right in sign). RPBE met it. Trends between faces are barely tested. No measured case had a halogen, a precursor or a large ligand, or was on Mo or a silicide.", "That check is of clean faces. Among spectators only two values were checked, water's binding among O on Ru and CO's barrier to burning among O on Rh (with 0.44 of a layer, against the measured 0.5), and the mean absolute error was 0.18 eV (20% of the mean size) in rev-vdW-DF2, 0.33 (37%) in r²SCAN+rVV10, 0.18 (21%) in optB88-vdW and 0.27 (30%) in RPBE. These are too few for a pass.", "A lower arrangement may exist. A fragment that is no step's reactant has seldom had such a start.", "Of 161 random states and tops on covered faces, a search twice as long from another seed found one lower by over 0.1 eV for 29 (18%), by 1.12 eV at most, and only a higher one for 25. It found one for 1 of the 2 that had none.", "In 14 random cases with no spin in the narrower cells, VASP's r²SCAN+rVV10 gave the saddles' heights over their two ends within 0.008 eV of this program's on average (1.0% of their mean size), and 0.04 eV at worst."], "outcome": "The top is a saddle that was converged on DFT's forces, with a negative curvature along its mode. DFT relaxations from its two sides gave the structures before and after it. Those could stop at 0.05 eV/Å, so either may be a shelf and no true minimum.", "top_above_the_reactants_eV": {"covered": {"rev-vdW-DF2": 0.37, "r²SCAN+rVV10": 0.39, "optB88-vdW": 0.43, "RPBE": 0.51, "range": "0.14 eV, 33% of their mean size (0.06 eV without RPBE)"}, "clean": {"rev-vdW-DF2": 0.35, "r²SCAN+rVV10": 0.23, "optB88-vdW": 0.45, "RPBE": 0.42}}, "top_above_the_free_molecule_eV": {"covered": {"rev-vdW-DF2": -0.03, "r²SCAN+rVV10": -0.09, "optB88-vdW": -0.04, "RPBE": 0.82, "range": "0.91 eV, 371% of their mean size (0.06 eV without RPBE)", "signs": "differ, but only by RPBE's"}, "clean": {"rev-vdW-DF2": 0.04, "r²SCAN+rVV10": -0.1, "optB88-vdW": 0.06, "RPBE": 0.59}}, "top_above_the_products_eV": {"covered": {"rev-vdW-DF2": 0.35, "r²SCAN+rVV10": 0.44, "optB88-vdW": 0.36, "RPBE": 0.23, "range": "0.21 eV, 61% of their mean size (0.09 eV without RPBE)"}, "clean": {"rev-vdW-DF2": 1.7, "r²SCAN+rVV10": 1.9, "optB88-vdW": 1.74, "RPBE": 1.74}}, "reaction_energy_eV": {"covered": {"rev-vdW-DF2": 0.02, "r²SCAN+rVV10": -0.05, "optB88-vdW": 0.08, "RPBE": 0.28, "range": "0.33 eV, 307% of their mean size (0.13 eV without RPBE)", "signs": "differ"}, "clean": {"rev-vdW-DF2": -1.36, "r²SCAN+rVV10": -1.66, "optB88-vdW": -1.3, "RPBE": -1.32}}, "rise_of_the_top_from_the_clean_face_eV": {"rev-vdW-DF2": -0.08, "r²SCAN+rVV10": 0.01, "optB88-vdW": -0.1, "RPBE": 0.23, "range": "0.33 eV, 314% of their mean size (0.11 eV without RPBE)", "signs": "differ, but only by RPBE's"}, "rates": {"about": "By transition-state theory, at kT/h over the highest in free energy of the top and the two sides, with no tunnelling, diffusion or count of equivalent paths. Where two fragments meet, a constant is per site, and is to be multiplied by both coverages. The adsorbate's atoms vibrate harmonically on a rigid slab, with imaginary modes and those under 50 cm⁻¹ raised to that, which understates the entropy of what is loosely bound. They leave out the layer's own vibrations and the entropy of its arrangements.", "°C": [200, 300, 400], "forward": {"rev-vdW-DF2_zero_point_change_to_the_top_eV": -0.02, "rev-vdW-DF2_prefactor_over_the_top_at_300_°C_per_s": "1.1e+12", "log10_rate_constant_per_s": {"rev-vdW-DF2": [8.3, 9.0, 9.5], "r²SCAN+rVV10": [8.1, 8.8, 9.3], "optB88-vdW": [7.7, 8.4, 9.0], "RPBE": [6.8, 7.8, 8.4], "range": [1.5, 1.2, 1.1], "range_without_RPBE": [0.6, 0.6, 0.5]}}, "backward": {"rev-vdW-DF2_zero_point_change_to_the_top_eV": -0.04, "rev-vdW-DF2_prefactor_over_the_top_at_300_°C_per_s": "7.5e+12", "log10_rate_constant_per_s": {"rev-vdW-DF2": [9.5, 10.1, 10.5], "r²SCAN+rVV10": [8.6, 9.4, 9.9], "optB88-vdW": [9.5, 10.1, 10.5], "RPBE": [10.8, 11.2, 11.5], "range": [2.2, 1.8, 1.6], "range_without_RPBE": [0.9, 0.7, 0.6]}}, "from_the_gas": {"about": "Of an ideal gas that is trapped at every collision, and then either leaves or takes this step, on 15 sites a nm². It assumes a free way to where the path begins, which may be a ready hole in the layer, so the real chance may be orders of magnitude lower.", "collisions_per_site_and_s_at_10_Pa": [12000.0, 11000.0, 10000.0], "log10_chance_per_collision_if_the_way_in_is_free": {"rev-vdW-DF2": [-3.8, -3.7, -3.6], "r²SCAN+rVV10": [-3.2, -3.2, -3.2], "optB88-vdW": [-3.7, -3.7, -3.6], "RPBE": [-12.9, -11.2, -10.0], "range": [9.7, 8.0, 6.8], "range_without_RPBE": [0.6, 0.5, 0.4]}}}, "in_rev-vdW-DF2": {"apart": {"SiH3CH3*": "H to 1 Pt", "SiH2CH3*": "Si to 1 Pt", "H*": "H to 1 Pt"}, "along_the_path": {"before": {"eV_against_the_top_on_the_structures_mesh": -0.37, "parting_Si5–H6_Å": 1.57, "bonded": "H to 1 Pt"}, "top": {"eV_against_the_top_on_the_structures_mesh": 0.0, "parting_Si5–H6_Å": 1.95, "bonded": "Si to 1 Pt; H to 1 Pt"}, "after": {"eV_against_the_top_on_the_structures_mesh": -0.02, "parting_Si5–H6_Å": 2.24, "bonded": "Si to 1 Pt; H to 2 Pt"}}, "at_the_top": {"bonds_to_the_slab_Å": {"Si5–Pt(s)": [2.62], "H6–Pt(s)": [1.67]}, "own_bonds_Å": {"C1–H2": 1.1, "C1–H3": 1.1, "C1–H4": 1.1, "C1–Si5": 1.87, "Si5–H7": 1.48, "Si5–H8": 1.49}, "bader_charge_e": 0.4, "bader_charges_e": {"C1": -0.73, "H2": 0.04, "H3": 0.05, "H4": 0.04, "Si5": 2.38, "H6": -0.11, "H7": -0.62, "H8": -0.64}, "work_function_eV": {"the_layer_alone": 6.17, "with_it": 5.68}, "wavenumbers_cm-1": "166i 78 103 142 170 205 338 485 524 632 679 704 839 873 929 1242 1400 1405 1688 2179 2213 2950 3021 3057", "to_the_nearest_spectators_Å": ["H3–F(l) 2.67", "Si5–F(l) 3.09", "Si5–F(l) 3.20"], "structure_Å": "C1 0.00 0.00 2.86; H2 0.77 0.75 2.62; H3 -0.98 0.38 2.55; H4 -0.01 -0.12 3.96; Si5 0.41 -1.66 2.11; H6 -0.12 -0.79 0.45; H7 1.67 -2.19 2.69; H8 -0.70 -2.65 2.23; Pt(s) 1.00 -1.65 -0.44; F(l) -2.14 2.57 1.57; F(l) 3.09 -0.18 1.72; F(l) 2.08 -4.33 1.53"}}, "notes": ["SiH3CH3* is bound differently on the clean face (no bond to the slab), so the two faces' values are of unlike states.", "The two faces' tops are bound in unlike ways, so their difference includes a change of path.", "In RPBE the reactant lies above the free molecule at this structure, so barriers and rates from that state mean little there."], "doubts": ["The barrier to getting through the layer from the gas has no estimate here, and may be what limits this step.", "Some of these results are doubtful; see the notes after them."], "notes_on_the_results": {"doubts": ["On PET-MAD 9 of 56 starts of SiH3CH3* broke up, so it may split where it reaches the slab, as most of those starts put it in a ready hole in the layer. Its state is only the lowest that stayed whole."]}, "run_times": ["a search for a fragment's layers with the learned potential PET-MAD (120 atoms): 4,439 s on 16 vCPUs (AMD EPYC).", "anneals by molecular dynamics, and relaxations with a learned potential, and not DFT (104 atoms): 102 s on one shared H100.", "relaxations with a learned potential, and not DFT (104 atoms): 1 s on one shared H100.", "rev-vdW-DF2 relaxation of a slab in our DFT code, 3 runs (104 atoms): 104 to 172 s each on 16 vCPUs (AMD EPYC, Intel Xeon).", "rev-vdW-DF2 single point on a slab in our DFT code, with a search for lower electronic states, 4 runs (104 to 112 atoms): 37 to 798 s each on 16 vCPUs (AMD EPYC, Intel Xeon).", "a search for a fragment's poses with the learned potential PET-MAD (104 atoms): 218 s on 16 vCPUs (AMD EPYC).", "a search for a step's saddles with the learned potential PET-MAD, 2 runs (104 to 112 atoms): 1,824 to 2,364 s each on 16 vCPUs (AMD EPYC, Intel Xeon).", "a search for a fragment's poses among spectators with the learned potential PET-MAD (112 atoms): 630 s on 16 vCPUs (AMD EPYC).", "rev-vdW-DF2 search for a saddle and its ends in our DFT code, with the learned potential PET-MAD choosing the steps (112 atoms): 934 s on 16 vCPUs (Intel Xeon).", "r²SCAN+rVV10 single point on a slab in our DFT code, with a search for lower electronic states, 2 runs (104 to 112 atoms): 185 to 355 s each on 16 vCPUs (AMD EPYC, Intel Xeon).", "optB88-vdW single point on a slab in our DFT code, with a search for lower electronic states, 2 runs (104 to 112 atoms): 48 to 84 s each on 16 vCPUs (AMD EPYC, Intel Xeon).", "RPBE single point on a slab in our DFT code, with a search for lower electronic states, 2 runs (104 to 112 atoms): 48 to 96 s each on 16 vCPUs (Intel Xeon).", "rev-vdW-DF2 force constants of an adsorbate by finite differences in our DFT code, 2 runs (112 atoms): 692 to 1,126 s each on 16 vCPUs (Intel Xeon)."]}